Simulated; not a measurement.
{"formula": "Pd3Au3In", "space_group": "R-3m", "property": "Bader charges", "method": {"name": "r²SCAN, with Bader's analysis of the density", "program": "our DFT code", "known_error": "In our tests on over 100 crystals, our DFT code's and VASP's mean charges of an element differed by 0.01 e in the median, and by about 0.3 e at most, in perchlorates, where our DFT code's match a calculation with all the electrons."}, "notes": ["A Bader charge is not an oxidation state: in a salt it's usually smaller, and in an alloy it also counts how the atoms share the space.", "Our own script averages the atoms' charges, and gives any maximum of the density on a bond between two like atoms of a non-metal or metalloid to those atoms.", "Electrons between the atoms, as in an electride, count as an atom's unless the density has a maximum there.", "The values leave out spin–orbit coupling."], "structure": {"cell": {"a": 8.956, "c": 5.497}, "sites": [["Pd", "9d", 0.5, 0, 0.5], ["Au", "9e", 0.5, 0, 0], ["In", "3a", 0, 0, 0]], "relaxed_in": "r²SCAN", "starting_structure": "a calculated one from the Alexandria database"}, "values": {"mean_charges_e": {"Pd": -0.09, "Au": -0.2, "In": 0.86}, "mean_basin_volumes_Å3": {"Pd": 16.2, "Au": 20.6, "In": 16.9}}, "ground_state": {"method": "r²SCAN", "program": "our DFT code", "energy_above_hull_meV_per_atom": 95, "magnetic_order": "none"}, "run_times": {"this_property": ["Our DFT code, r²SCAN single point with Bader charges (7 atoms, 9×9×9 k-mesh): 42 s on 4 vCPUs (Intel Xeon)."]}}